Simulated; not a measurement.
{"formula": "C8H7EuO9S", "space_group": "P-1", "property": "magnetic ground state among collinear orders", "method": {"name": "r²SCAN+rVV10", "program": "dft", "known_error": "On compounds whose moments are Eu's in our tests, it told rightly whether a magnet has a net moment or is an antiferromagnet in 40 of 65, gave a net moment to 25 of the 51 antiferromagnets, and gave moments to all 6 that have no magnetic order. Its competing phases and elements may have used one too. Put on one zero, their energies agreed within 0.13 meV per atom in nine of ten, but about one magnetic run in fifty ended in another state."}, "notes": ["The moments are spins alone, and a site's is that within a sphere whose radius is about 0.4 of its atom's shortest bond.", "A label such as O4 counts that element's sites, in the structure's order.", "r²SCAN puts Eu's filled 4f levels too high, which narrows the gap of a compound of divalent Eu or closes it, and its volume can be 5% too small. It also binds trivalent Eu too weakly, by about 0.6 eV for each Eu atom beyond its usual error, in our test against measurement.", "Beside the open 4f shell of trivalent Ce, Eu or Yb, the gap in r²SCAN+rVV10 usually opens at the 4f levels, and was 4 to 8 times too narrow in our tests on five oxides."], "caution": "Some of these results are doubtful; see the notes after them.", "values": {"magnetic_order": "ferromagnetic", "kind_of_order_is_decided_in_this_method": false, "net_moment_μB_per_formula_unit": 6.0, "magnetisation_T": 0.25, "site_moments_μB": {"Eu": 6.0, "O4": -0.03}}, "structure": {"cell": {"a": 6.029, "b": 9.377, "c": 10.549, "alpha": 98.93, "beta": 95.7, "gamma": 108.76}, "sites": [["Eu", "2i", 0.1623, 0.1683, 0.3947], ["H", "2i", -0.0136, 0.65, 0.3904], ["H", "2i", 0.1265, 0.4736, 0.3867], ["H", "2i", 0.1658, 0.8646, 0.9778], ["H", "2i", 0.195, 0.8101, 0.4268], ["H", "2i", 0.2043, 0.3227, 0.8548], ["H", "2i", 0.3481, 0.3778, 0.0911], ["H", "2i", 0.3971, 0.521, 0.4053], ["C", "2i", 0.2846, 0.9489, 0.2342], ["C", "2i", 0.3018, 0.8218, 0.0137], ["C", "2i", 0.3414, 0.2812, 0.8916], ["C", "2i", 0.3476, 0.1726, 0.6629], ["C", "2i", 0.3857, 0.8553, 0.1466], ["C", "2i", 0.3959, 0.7366, 0.9298], ["C", "2i", 0.4234, 0.3136, 0.0241], ["C", "2i", 0.4367, 0.1974, 0.8053], ["O", "2i", 0.0717, 0.7369, 0.4607], ["O", "2i", 0.1233, 0.5268, 0.7355], ["O", "2i", 0.148, 0.7928, 0.745], ["O", "2i", 0.1422, 0.0076, 0.1873], ["O", "2i", 0.1747, 0.0548, 0.6059], ["O", "2i", 0.2569, 0.4454, 0.4235], ["O", "2i", 0.3465, 0.9709, 0.3568], ["O", "2i", 0.4371, 0.278, 0.6033], ["O", "2i", 0.4804, 0.7112, 0.6925], ["S", "2i", 0.2787, 0.6881, 0.7624]], "relaxed_in": "r²SCAN+rVV10", "starting_structure": "a measured one from the Crystallography Open Database"}, "ground_state": {"method": "r²SCAN+rVV10", "program": "dft", "energy_above_hull_meV_per_atom": 137}, "notes_on_the_results": {"notes": ["The lowest orders that were compared lie within 1 meV per magnetic atom of each other, so in this method the crystal would order only below about 10 K, if at all, unless other pairs of spins couple more strongly.", "Its Eu has a moment of about 6 μB, which marks it as trivalent, or nearly so. The real trivalent ion has no moment in its ground state, since its orbital moment, which is left out here, cancels its spin. r²SCAN+rVV10 also puts its one empty majority-spin 4f level at or just above the Fermi level, which closes any real gap or makes it far too narrow.", "The magnetic order is undecided, since the lowest states are too close to rank with confidence. One of them has opposed spins and no net moment, and the values are for another.", "This is the lowest state found from 16 collinear starts. The gap depends on the order: in r²SCAN+rVV10 and on the same k-points, another state, with opposed spins and no net moment, has a gap that is 0.06 eV wider."]}}